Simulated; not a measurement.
{"formula": "BaAu2Sn2", "space_group": "P4/nmm", "property": "Raman spectrum", "method": {"name": "harmonic modes at Γ, from force constants by perturbation theory in r²SCAN", "program": "The DFT code, with our own scripts for the modes and their symmetries", "known_error": "In our tests on 8 metals, half of 23 measured Raman lines were met within 2.1%, but three were 13 to 15% off."}, "notes": ["The lines' areas aren't calculated.", "A negative frequency is an imaginary one.", "The k-points can move a metal's low modes far: in our tests a denser mesh raised one by half in one metal, and made a large imaginary one real in another.", "The values leave out spin–orbit coupling."], "caution": "Some of these results are doubtful; see the notes after them.", "structure": {"origin_choice": 2, "cell": {"a": 4.844, "c": 11.214}, "sites": [["Ba", "2c", 0.25, 0.25, 0.2421], ["Au", "2a", 0.75, 0.25, 0], ["Au", "2c", 0.25, 0.25, 0.6303], ["Sn", "2b", 0.75, 0.25, 0.5], ["Sn", "2c", 0.25, 0.25, 0.876]], "relaxed_in": "r²SCAN", "starting_structure": "a measured one from the Crystallography Open Database"}, "values": {"lines_allowed_by_symmetry": 10, "strongest_line_cm-1": null, "strongest_line_percent_of_area": null, "strongest_line_efficiency_1e-9_per_cm_per_sr": null, "total_efficiency_1e-9_per_cm_per_sr": null, "lines": [{"frequency_cm-1": -13, "symmetry": "Eg", "kinetic_energy_and_motion": "Au 68%, Sn 30%"}, {"frequency_cm-1": 39, "symmetry": "Eg", "kinetic_energy_and_motion": "Au 81%, Sn 19%"}, {"frequency_cm-1": 59, "symmetry": "B1g", "kinetic_energy_and_motion": "Au 100%"}, {"frequency_cm-1": 74, "symmetry": "Eg", "kinetic_energy_and_motion": "Ba 91%"}, {"frequency_cm-1": 77, "symmetry": "A1g", "kinetic_energy_and_motion": "Au 86%"}, {"frequency_cm-1": 83, "symmetry": "A1g", "kinetic_energy_and_motion": "Ba 100%"}, {"frequency_cm-1": 89, "symmetry": "B1g", "kinetic_energy_and_motion": "Sn 100%"}, {"frequency_cm-1": 135, "symmetry": "Eg", "kinetic_energy_and_motion": "Sn 78%, Au 22%"}, {"frequency_cm-1": 142, "symmetry": "Eg", "kinetic_energy_and_motion": "Sn 71%, Au 22%"}, {"frequency_cm-1": 142, "symmetry": "A1g", "kinetic_energy_and_motion": "Sn 85%"}], "optical_modes_by_where_symmetry_allows_them": {"Raman": "3A1g + 2B1g + 5Eg", "infrared": "4A2u + 4Eu"}}, "ground_state": {"method": "r²SCAN", "program": "dft", "energy_above_hull_meV_per_atom": 0, "magnetic_order": "none"}, "notes_on_the_results": {"notes": ["In r²SCAN the crystal has no gap, so any laser would be in resonance.", "The lowest frequency is too near zero to tell whether the crystal would distort, since for such a vibration a real one under 20 cm⁻¹ can't be told from an imaginary one.", "Its harmonic spectrum, by frozen waves, has a mode of 16i cm⁻¹ at Z, so the crystal may distort at 0 K, and all of this is for the undistorted structure.", "The remaining notes are on the crystal's structure and ground state.", "Learned potentials relaxed some other structures of this formula and put them higher, and DFT didn't calculate them, so one may still be lower."]}, "run_times": {"this_property": ["r²SCAN DFPT Γ-point phonons with their ground state (10 atoms, 300 k-points): 48 min on 4 vCPUs (Intel Xeon 6975P-C)."]}}